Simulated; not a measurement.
{"formula": "La8RhIn3", "space_group": "P6_3mc", "property": "electric field gradients and quadrupole couplings", "method": {"name": "r²SCAN", "program": "dft", "known_error": "In our tests on 74 crystals, 83 quadrupole couplings of various elements lay typically 10% from the measured ones, and within 25% four times in five, though small ones can be far off."}, "notes": ["The gradients are for atoms at rest. Vzz is the tensor's principal value of largest size. A coupling is the size of eQVzz/h, for the isotope's tabulated quadrupole moment Q (Stone, IAEA, INDC(NDS)-0833, 2021). A site's number counts its element's sites in the structure's order.", "Spin–orbit coupling is left out, which can move the gradients at and beside In. In our tests it moved some heavy elements' by next to nothing, and Bi's in Bi₂Se₃ by over half."], "caution": "Some of these results are doubtful; see the notes after them.", "structure": {"cell": {"a": 11.068, "c": 7.184}, "sites": [["La", "2a", 0, 0, 0], ["La", "2b", "1/3", "2/3", 0.1244], ["La", "6c", 0.1755, 0.8245, 0.7769], ["La", "6c", 0.4659, 0.5341, 0.5164], ["Rh", "2b", "1/3", "2/3", 0.7201], ["In", "6c", 0.1646, 0.8354, 0.2585]], "relaxed_in": "r²SCAN", "starting_structure": "a guess, made by putting other elements into another crystal's structure, and relaxing or resizing it with learned potentials"}, "values": {"sites": {"La1": {"Vzz_1e21_V_per_m2": 2.72, "asymmetry": 0.0, "isotope": "139La", "quadrupole_coupling_size_MHz": 13.6, "highest_NQR_line_MHz": 2.91}, "La2": {"Vzz_1e21_V_per_m2": 3.2, "asymmetry": 0.0, "isotope": "139La", "quadrupole_coupling_size_MHz": 16.0, "highest_NQR_line_MHz": 3.42}, "La3": {"Vzz_1e21_V_per_m2": -7.9, "asymmetry": 0.22, "isotope": "139La", "quadrupole_coupling_size_MHz": 39.4, "highest_NQR_line_MHz": 8.39}, "La4": {"Vzz_1e21_V_per_m2": -7.07, "asymmetry": 0.48, "isotope": "139La", "quadrupole_coupling_size_MHz": 35.2, "highest_NQR_line_MHz": 7.37}, "Rh": {"Vzz_1e21_V_per_m2": -0.43, "asymmetry": 0.0}, "In": {"Vzz_1e21_V_per_m2": -3.08, "asymmetry": 0.37, "Vzz_axis": "at right angles to c", "isotope": "115In", "quadrupole_coupling_size_MHz": 57.6, "highest_NQR_line_MHz": 9.49}}}, "ground_state": {"method": "r²SCAN", "program": "dft", "energy_above_hull_meV_per_atom": 0, "magnetic_order": "none"}, "notes_on_the_results": {"notes": ["By Löwdin's projections, In's p orbital along the axis of Vzz holds 0.83 electrons, and the two across it 0.81 each on average. These counts move charge from anions to cations, so they compare only between sites with like neighbours, and to about 0.03 electron. In our tests an imbalance of under 0.2 electron followed the gradient poorly.", "At La1, La2, La3, La4 and Rh, a coarser mesh of k-points may change the gradient by up to a quarter, or by 0.04 × 10²¹ V/m² where it is small."]}, "run_times": {"this_property": ["r²SCAN single point with electric field gradients, 2 runs (24 atoms): 23 s (175 k-points) and 41 s (324 k-points) on 16 vCPUs (AMD EPYC).", "r²SCAN single point (24 atoms, 175 k-points): 93 s on 16 vCPUs (Intel Xeon).", "Together these used 42 vCPU-minutes."]}}